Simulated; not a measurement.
{"material": "amorphous Zr₇₀La₁₆Si₁₄ oxide", "nominal_atomic_percent": {"La": 5.48, "O": 65.75, "Si": 4.79, "Zr": 23.97}, "how_its_cells_were_made": "The learned potential PET-MAD-S 1.6 cooled 6 melts of about 101 atoms (starting temperature 3600 to 4100 K) at 78 to 90 K/ps, with its pressure corrected to DFT's, to 45% of their starting temperature, and then to 300 K in a few ps. VASP, in r²SCAN+rVV10 without spin, then relaxed each glass's atoms and volume at 0 K. Springs kept the hot anions from pairing. So fast a quench leaves more disorder than a real glass has, and the composition may really crystallise or unmix.", "cell": "Number 4 of 6. One cell's values scatter about the glass's.", "atoms_in_the_cell": {"La": 6, "O": 67, "Si": 5, "Zr": 24}, "structure": {"method": "A learned potential's quench, last relaxed in r²SCAN+rVV10 by our DFT code.", "cubic_cell_side_angstrom": 11.004, "positions_angstrom": {"La": [[4.15, 0.93, 8.97], [5.6, 4.6, 2.73], [3.36, 9.71, 5.18], [6.37, 8.84, 7.89], [2.24, 7.5, 7.93], [9.74, 9.16, 8.99]], "O": [[4.54, 3.24, 8.89], [6.92, 8.74, 4.59], [1.61, 1.8, 0.16], [8.64, 7.07, 9.18], [8.96, 9.26, 2.36], [10.13, 2.44, 10.86], [3.11, 6.02, 6.22], [7.1, 8.37, 10.99], [1.63, 2.34, 2.7], [10.4, 3.0, 8.06], [6.07, 5.68, 9.83], [6.7, 10.9, 1.06], [1.55, 4.27, 0.37], [4.66, 7.42, 1.21], [4.53, 8.07, 3.78], [10.05, 9.62, 4.94], [4.71, 8.05, 9.56], [1.75, 0.07, 4.23], [8.65, 0.32, 8.68], [4.54, 10.12, 2.04], [7.2, 2.71, 2.14], [6.02, 10.58, 9.59], [6.65, 1.96, 7.65], [2.59, 10.06, 7.41], [4.42, 1.61, 0.52], [0.37, 10.45, 1.46], [7.21, 2.49, 10.41], [3.38, 10.05, 10.65], [5.24, 10.69, 6.79], [1.82, 3.77, 7.89], [1.44, 1.7, 5.96], [9.79, 3.0, 2.26], [1.31, 7.76, 5.41], [9.96, 2.32, 5.54], [8.79, 4.54, 4.06], [5.76, 4.83, 7.09], [5.03, 7.96, 6.24], [4.22, 2.46, 6.12], [2.27, 3.94, 5.1], [9.28, 10.5, 0.07], [4.2, 2.72, 2.91], [10.67, 8.24, 0.46], [10.99, 5.23, 5.32], [8.32, 4.61, 9.83], [6.2, 6.15, 4.57], [3.27, 6.03, 3.05], [4.42, 0.62, 4.32], [6.94, 0.66, 3.72], [1.71, 1.21, 8.73], [8.71, 6.19, 6.53], [8.11, 0.61, 5.8], [2.05, 7.21, 10.73], [2.35, 8.39, 2.24], [8.64, 8.8, 7.01], [3.35, 5.67, 8.75], [9.54, 7.04, 4.1], [6.85, 3.11, 4.93], [10.9, 7.18, 7.75], [11.0, 10.75, 7.2], [0.34, 5.58, 2.83], [1.0, 9.67, 9.37], [4.21, 4.62, 0.79], [9.51, 5.65, 0.79], [0.07, 5.16, 9.65], [8.19, 3.91, 7.44], [7.13, 5.16, 1.28], [9.77, 0.72, 3.41]], "Si": [[9.99, 9.55, 1.19], [3.67, 7.52, 2.49], [5.74, 7.67, 4.82], [1.32, 10.77, 8.15], [10.08, 5.55, 3.89]], "Zr": [[5.94, 1.23, 5.75], [8.51, 3.66, 0.75], [0.13, 1.59, 1.56], [10.04, 7.77, 5.93], [5.35, 0.86, 2.27], [8.71, 1.78, 7.34], [0.76, 3.08, 9.68], [5.32, 9.36, 0.28], [0.57, 3.42, 6.34], [0.46, 5.95, 0.57], [7.36, 4.9, 5.8], [9.51, 5.47, 8.36], [1.92, 5.99, 4.62], [3.71, 4.27, 7.16], [8.46, 2.36, 3.75], [3.06, 2.96, 1.15], [7.71, 6.51, 10.89], [6.51, 3.83, 8.84], [4.2, 6.21, 10.41], [8.28, 10.08, 4.03], [2.85, 2.0, 4.44], [11.0, 0.39, 5.13], [1.82, 9.18, 0.37], [7.61, 0.56, 10.43]]}}, "density": {"method": "The volume that VASP's r²SCAN+rVV10 gave after the learned potential's quench.", "known_error": "It was 4% from the measured density (root mean square) in 45 oxide glasses and dense films.", "g_per_cm3": 5.28}, "thermal_conductivity": {"method": "Calculated by the harmonic theory of Allen and Feldman, in r²SCAN+rVV10 without spin, by our plane-wave PAW DFT code. That relaxed the cell's atoms again at its volume, to 0.003 eV/Å, and found its force constants by perturbation theory, at 500 eV and Γ. They were interpolated to 4×4×4 wavevectors, with the long-ranged forces of the Born charges. A mode's diffusivity sums its couplings to the others by the heat flux, and we gave that sum's delta function a Gaussian's standard deviation of 1.1 meV, which is four spacings of the lower half of the modes. The modes have Bose–Einstein statistics, and the structure is frozen at every temperature. Anharmonicity, the long free paths of sound waves, any electrons' heat and a film's interfaces are left out.", "known_error": "It usually reads low, and it failed its check on films. For about 55 bulk oxide glasses at room temperature, it gave a median 0.8 of the measured value, and 0.65 to 1.1 for eight in ten. About a quarter of those were measured as diffusivities, which we multiplied by our own heat capacities. For 19 oxide and nitride films the median was 0.8 too, but that range was 0.5 to 1.6, and it predicted the changes between one laboratory's films no better than assuming none. In–Zn and In–Ga–Zn oxides read 0.45 to 0.75, and no oxide of Hf or Zr could be checked. Other temperatures are nearly unchecked, and the cold values can be much lower still, as Si₃N₄'s was at 100 K.", "at_300_k_w_per_m_k": 0.876, "along_x_y_and_z_at_300_k_w_per_m_k": [0.901, 0.861, 0.865], "by_temperature_w_per_m_k": {"100 K": 0.43, "150 K": 0.605, "200 K": 0.729, "250 K": 0.815, "300 K": 0.876, "400 K": 0.95, "500 K": 0.99, "600 K": 1.01}}, "dielectric_response": {"method": "Perturbation theory in r²SCAN+rVV10 by our DFT code, on a shifted 2×2×2 mesh, with the ions' part from the harmonic modes at Γ. One soft mode can dominate that part in a cell.", "known_error": "These weren't themselves checked against measurements. In 356 oxide cells both constants were a median 2% above those of a method in VASP, whose static constant erred by about 25% against measured oxides. That one was 1.6 to 1.8 times too high for five of nine films with much La or Zr, and only 0.4 to 0.6 of the four highest measured constants, those of Nb₂O₅, SrTa₂O₆, LaLuO₃ and a bismuth borate.", "electronic_dielectric_constant": 4.26, "static_dielectric_constant": 20.9, "mean_born_charges_e": {"La": 4.26, "O": -2.43, "Si": 3.54, "Zr": 4.99}}, "run_times": ["r²SCAN+rVV10 relaxation, perturbation theory with a field and Allen–Feldman sums in our DFT code (102 atoms): 540 s on 16 vCPUs (AMD EPYC)."]}